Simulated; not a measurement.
{"formula": "ZrTe4", "space_group": "P4/mcc", "property": "Raman spectrum", "method": {"name": "harmonic modes at Γ, from force constants by displacements in r²SCAN+rVV10", "program": "The DFT code, with our own scripts for the modes and their symmetries", "known_error": "In our tests on 8 metals, half of 23 measured Raman lines were met within 2.1%, but three were 13 to 15% off."}, "notes": ["Only a few kinds of bond are examined in naming a mode's motion, so it may also stretch others.", "The lines' areas aren't calculated.", "The k-points can move a metal's low modes far: in our tests a denser mesh raised one by half in one metal, and made a large imaginary one real in another.", "The values leave out spin–orbit coupling."], "caution": "Some of these results are doubtful; see the notes after them.", "values": {"lines_allowed_by_symmetry": 9, "strongest_line_cm-1": null, "strongest_line_percent_of_area": null, "strongest_line_efficiency_1e-9_per_cm_per_sr": null, "total_efficiency_1e-9_per_cm_per_sr": null, "lines": [{"frequency_cm-1": 82, "symmetry": "Eg", "kinetic_energy_and_motion": "Te 77%, Zr 23%"}, {"frequency_cm-1": 101, "symmetry": "Eg", "kinetic_energy_and_motion": "Te 97%"}, {"frequency_cm-1": 105, "symmetry": "B2g", "kinetic_energy_and_motion": "Te 100%"}, {"frequency_cm-1": 112, "symmetry": "B1g", "kinetic_energy_and_motion": "Te 100%"}, {"frequency_cm-1": 120, "symmetry": "A1g", "kinetic_energy_and_motion": "Te 100%; stretches Te–Te"}, {"frequency_cm-1": 148, "symmetry": "A1g", "kinetic_energy_and_motion": "Te 100%; stretches Te–Te"}, {"frequency_cm-1": 163, "symmetry": "B2g", "kinetic_energy_and_motion": "Te 100%; stretches Te–Te"}, {"frequency_cm-1": 166, "symmetry": "B1g", "kinetic_energy_and_motion": "Te 100%; stretches Te–Te"}, {"frequency_cm-1": 180, "symmetry": "Eg", "kinetic_energy_and_motion": "Zr 75%, Te 25%; stretches Zr–Te"}], "optical_modes_by_where_symmetry_allows_them": {"Raman": "2A1g + 2B1g + 2B2g + 3Eg", "infrared": "A2u + 4Eu", "neither Raman nor infrared": "A1u + 3A2g + B1u + B2u"}}, "structure": {"cell": {"a": 6.582, "c": 7.273}, "sites": [["Zr", "2a", 0, 0, 0.25], ["Te", "8m", 0.141, 0.3336, 0]], "relaxed_in": "r²SCAN+rVV10", "starting_structure": "a calculated one, made by putting other elements into a structure from the Materials Project or the Crystallography Open Database and relaxing it with the learned potential PET-OMat"}, "ground_state": {"method": "r²SCAN+rVV10", "program": "dft", "energy_above_hull_meV_per_atom": 19, "magnetic_order": "none"}, "notes_on_the_results": {"notes": ["In r²SCAN+rVV10 the crystal has no gap, so any laser would be in resonance.", "A separate calculation of its harmonic spectrum, by frozen waves, found no imaginary mode at its own wavevectors."]}, "run_times": {"this_property": ["r²SCAN+rVV10 finite-difference Γ-point phonons with their ground state (10 atoms, 288 k-points): 5.8 min on 16 vCPUs (Intel Xeon)."]}}